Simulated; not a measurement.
{"formula": "CsBr", "space_group": "Pm-3m", "property": "lattice thermal conductivity", "of": {"temperature_K": 300}, "method": {"name": "the phonons' Boltzmann equation with three-phonon, four-phonon and isotope scattering, and wave-like tunnelling between branches, on forces from r²SCAN+rVV10", "program": "The DFT code, phono3py 4.13 and FourPhonon 1.3, with our own scripts for the force constants", "known_error": "In our test of r²SCAN near 300 K on 7 crystals with such strongly damped phonons, it was typically a factor of 1.4 from the measured value, and mostly too low."}, "notes": ["The conductivity is a mean over directions, for the perfect lattice as it is at 0 K, whether or not that survives to this temperature.", "The force constants were fitted to the forces in 72 randomly displaced supercells, with Born charges found by perturbation theory with r²SCAN.", "The strongest bonds set the cubic forces' share, which says little of a loosely held atom.", "The carriers' medians are weighted by the heat that each mode carries, and that of the free path needn't be the product of the other two. These medians follow whichever modes still carry the heat, so more scattering can raise them.", "Branches are counted from the lowest at each wavevector.", "The phonons' mesh has 9,261 wavevectors, and a listed mode's share of the heat is that of all its equivalent wavevectors together. The modes nearest Γ also stand for the longer waves that the mesh misses, so their shares, and those of the lowest frequencies, depend on the mesh. The four-phonon rates are sampled at random, so the lifetime and share of a mode that is scattered mostly that way can be far off.", "Tunnelling between branches is in the conductivity, and is left out of the shares of the heat and of the medians.", "Wavevectors q are in the reciprocal axes of the conventional cell.", "The remaining notes are on the crystal's structure and ground state.", "The gap of a halide in r²SCAN+rVV10 is typically 25 to 35% too narrow, by our tests."], "caution": "Some of these results are doubtful; see the notes after them.", "values": {"conductivity_W_per_m_K": 1.2, "isotopically_pure_conductivity_W_per_m_K": 1.2, "conductivity_in_100_nm_grains_W_per_m_K": 0.83, "frequency_below_which_heat_is_carried_in_100_nm_grains_cm-1": {"50%": 47, "90%": 73}, "percent_of_heat_by_the_lowest_three_branches_in_100_nm_grains": 86, "lattice_thermal_diffusivity_mm2_per_s": 1.1, "isochoric_heat_capacity_MJ_per_m3_K": 1.06, "heat_carriers": {"median_free_path_nm": 10, "median_speed_km_per_s": 1.5, "median_lifetime_ps": 7.4, "percent_of_heat_capacity_that_carries_half_the_heat": 2.7}, "frequency_below_which_heat_is_carried_cm-1": {"50%": 36, "90%": 66}, "percent_of_heat_by_frequency_cm-1": {"0 to 10": 13, "10 to 20": 22, "20 to 30": 9, "30 to 40": 11, "40 to 50": 13, "50 to 60": 16, "60 to 70": 8, "70 to 80": 5, "over 80": 3}, "percent_of_heat_by_branch": {"1": 12, "2": 37, "3": 41, "4": 5, "5": 3, "6": 2}, "modes_that_carry_the_most_heat": [{"branch": 3, "at": "q = (1/21, 0, 0)", "equivalent_wavevectors": 6, "frequency_cm-1": 10, "speed_km_per_s": 2.7, "lifetime_ps": 280, "percent_of_heat": 11.3}, {"branch": 2, "at": "q = (1/21, 1/21, 0)", "equivalent_wavevectors": 12, "frequency_cm-1": 8, "speed_km_per_s": 1.6, "lifetime_ps": 470, "percent_of_heat": 11.1}, {"branch": 2, "at": "q = (2/21, 2/21, 0)", "equivalent_wavevectors": 12, "frequency_cm-1": 16, "speed_km_per_s": 1.5, "lifetime_ps": 120, "percent_of_heat": 1.8}, {"branch": 3, "at": "q = (1/21, 1/21, 0)", "equivalent_wavevectors": 12, "frequency_cm-1": 14, "speed_km_per_s": 2.6, "lifetime_ps": 24, "percent_of_heat": 1.6}, {"branch": 3, "at": "q = (2/21, 0, 0)", "equivalent_wavevectors": 6, "frequency_cm-1": 20, "speed_km_per_s": 2.6, "lifetime_ps": 40, "percent_of_heat": 1.1}, {"branch": 2, "at": "q = (2/21, 1/21, 0)", "equivalent_wavevectors": 24, "frequency_cm-1": 13, "speed_km_per_s": 1.5, "lifetime_ps": 26, "percent_of_heat": 0.9}, {"branch": 2, "at": "q = (2/21, 2/21, 1/21)", "equivalent_wavevectors": 24, "frequency_cm-1": 17, "speed_km_per_s": 1.5, "lifetime_ps": 28, "percent_of_heat": 0.8}, {"branch": 3, "at": "q = (2/21, 1/21, 0)", "equivalent_wavevectors": 24, "frequency_cm-1": 22, "speed_km_per_s": 2.6, "lifetime_ps": 8.2, "percent_of_heat": 0.8}], "heat_capacity_weighted_anharmonic_linewidth_percent_of_frequency": 4.6, "cubic_forces_at_classical_thermal_displacements_percent_of_harmonic": 28, "four_phonon_percent_of_heat_carrying_phonons_scattering": 30, "tunnelling_percent_of_conductivity": 3}, "measured": ["Measured: thermal conductivity 0.00924 W/(cm K), or 0.924 W/(m K) (269.4 K, comparative).", "Measured: thermal conductivity 0.94 W/(m K) (300 K)."], "structure": {"cell": {"a": 4.261}, "sites": [["Cs", "1a", 0, 0, 0], ["Br", "1b", 0.5, 0.5, 0.5]], "relaxed_in": "r²SCAN+rVV10", "starting_structure": "a measured one from the Crystallography Open Database"}, "ground_state": {"method": "r²SCAN+rVV10", "program": "dft", "energy_above_hull_meV_per_atom": 0, "magnetic_order": "none"}, "notes_on_the_results": {"notes": ["The conductivity would be 55% higher without four-phonon scattering, and 3% lower in the relaxation-time approximation.", "Our own correction for the longest sound waves, which phono3py's mesh samples poorly, gives 10% of the conductivity.", "The grains' walls are taken to scatter every phonon. The conductivity in grains includes 0.04 W/(m K) of tunnelling, which was calculated again with the walls' scattering added to the modes' widths.", "Tunnelling isn't calculated again for the mean values without four-phonon scattering and with one isotope of each element, but is held at 0.04 W/(m K).", "By the fitted force constants, the lowest optical mode at Γ is 78 cm⁻¹, with 62% of its kinetic energy on Br and 38% on Cs; and the lowest mode of the waves that double the cell, at M, is 42 cm⁻¹, with 100% of its kinetic energy on Cs. A mode can be low because its atoms are heavy, so these shares needn't show which atom is held most loosely.", "At 300 K its phonons are strongly damped. Heat then also shifts their frequencies, which is left out, and can change the value by a third or more.", "A separate calculation of its harmonic spectrum, by frozen waves, found no imaginary mode at its own wavevectors.", "The remaining notes are on the crystal's structure and ground state.", "Only estimates put some other structures of this formula higher, so one may still be lower. They rest on stored DFT results in the DFT code's r²SCAN, shifted by a fit to the scale of the DFT code's r²SCAN+rVV10. Only the shift depends on structures that a learned potential relaxed."]}, "run_times": {"this_property": ["Drawing of randomly displaced supercells: 1 s on 4 vCPUs (AMD EPYC).", "r²SCAN+rVV10 single point, 72 runs: from 7 s (16 atoms, 4 k-points) to 21 s (32 atoms, 4 k-points) on 4 vCPUs, summing to 17 min.", "r²SCAN+rVV10 single point, 4 runs (30 atoms, 2×2×2 k-mesh): 9 to 11 s each on 16 vCPUs (AMD EPYC), summing to 38 s.", "r²SCAN DFPT permittivity and Born charges with their ground state (2 atoms, 108 k-points, further k-points of its own for the field's response): 9 s on 4 vCPUs (AMD EPYC).", "phono3py and FourPhonon, phonon Boltzmann transport with three-phonon scattering and randomly sampled four-phonon processes, after a fit of force constants to given forces (2 atoms, 9,261 three-phonon q-points): 2.6 min on 16 vCPUs (AMD EPYC).", "Together these used 2.0 vCPU-hours."]}}